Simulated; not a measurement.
{"formula": "V5Pd4Pt", "space_group": "P4/mmm", "property": "electric field gradients and quadrupole couplings", "method": {"name": "r²SCAN", "program": "our DFT code", "known_error": "These runs use our DFT code's usual PAW data, as the ground state did."}, "notes": ["The gradients are for atoms at rest. Vzz is the tensor's principal value of largest size. A coupling is the size of eQVzz/h, for the isotope's tabulated quadrupole moment Q (Stone, IAEA, INDC(NDS)-0833, 2021). A site's number counts its element's sites in the structure's order.", "Spin–orbit coupling is left out, which can move the gradients at and beside Pt. In our tests it moved some heavy elements' by next to nothing, and Bi's in Bi₂Se₃ by over half.", "We haven't compared a gradient at Pt with measurement, so the known error doesn't cover it.", "The gradients are those of the magnetic state, whose order, uneven filling of the orbitals or slight distortion can give a site a gradient or an asymmetry that the structure's symmetry forbids. Where it makes a site's atoms differ, the largest is given. An NQR line leaves out the hyperfine field of that order, which would split it.", "The remaining notes are on the crystal's structure and ground state.", "r²SCAN can give a metal moments that are too large, or that the real one lacks, and can choose the wrong order."], "caution": "Some of these results are doubtful; see the notes after them.", "structure": {"cell": {"a": 2.714, "c": 19.331}, "sites": [["V", "1a", 0, 0, 0], ["V", "2g", 0, 0, 0.1998], ["V", "2g", 0, 0, 0.4001], ["Pd", "2h", 0.5, 0.5, 0.1], ["Pd", "2h", 0.5, 0.5, 0.3], ["Pt", "1d", 0.5, 0.5, 0.5]], "relaxed_in": "r²SCAN", "starting_structure": "a calculated one from the Alexandria database"}, "values": {"sites": {"V1": {"Vzz_1e21_V_per_m2": 1.79, "asymmetry": 0.0, "isotope": "51V", "quadrupole_coupling_size_MHz": 2.25, "highest_NQR_line_MHz": 0.482}, "V2": {"Vzz_1e21_V_per_m2": 2.02, "asymmetry": 0.0, "isotope": "51V", "quadrupole_coupling_size_MHz": 2.53, "highest_NQR_line_MHz": 0.543}, "V3": {"Vzz_1e21_V_per_m2": 1.91, "asymmetry": 0.0, "isotope": "51V", "quadrupole_coupling_size_MHz": 2.4, "highest_NQR_line_MHz": 0.515}, "Pd1": {"Vzz_1e21_V_per_m2": 2.81, "asymmetry": 0.0, "isotope": "105Pd", "quadrupole_coupling_size_MHz": 44.9, "highest_NQR_line_MHz": 13.5}, "Pd2": {"Vzz_1e21_V_per_m2": 1.79, "asymmetry": 0.0, "isotope": "105Pd", "quadrupole_coupling_size_MHz": 28.6, "highest_NQR_line_MHz": 8.58}, "Pt": {"Vzz_1e21_V_per_m2": -0.59, "asymmetry": 0.0, "Vzz_axis": "along c"}}}, "ground_state": {"method": "r²SCAN", "program": "our DFT code", "energy_above_hull_meV_per_atom": 81, "magnetic_order": "antiferromagnetic"}, "notes_on_the_results": {"notes": ["At Pt, a coarser mesh of k-points changes the gradient by 10%.", "By Löwdin's projections in our DFT code, Pt's d orbitals hold 8.88 electrons, and dxy + dx²−y² − (dxz + dyz)/2 − dz² is −0.01, with z along the axis of Vzz. These counts move charge from anions to cations, so they compare only between sites with like neighbours, and to about 0.03 electron. A positive imbalance makes Vzz more positive, but uneven p orbitals, which aren't counted, often outweigh it.", "The gradient at Pd1, Pd2 and Pt is what is left of large parts that cancel. In our repeats of gradients over 0.3 × 10²¹ V/m² that passed our other checks, our DFT code's and VASP's sizes differed by over a quarter at 3 of 36 sites of Pd.", "At V1, V2, V3, Pd1 and Pd2, a coarser mesh of k-points may change the gradient by up to a quarter, or by 0.04 × 10²¹ V/m² where it is small."]}, "run_times": {"this_property": ["Our DFT code, r²SCAN single point with electric field gradients (20 atoms, 676 k-points, spin-polarised): 65 s on 16 vCPUs (AMD EPYC).", "Our DFT code, r²SCAN single point with electric field gradients on a coarser k-mesh as a check (20 atoms, 324 k-points, spin-polarised): 5.5 min on 4 vCPUs (Intel Xeon).", "Our DFT code, r²SCAN single point (20 atoms, 392 k-points, spin-polarised): 52 s on 16 vCPUs (AMD EPYC).", "Together these used 53 vCPU-minutes."]}}